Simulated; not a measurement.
{"series": "Ga in place of Zn at the dislocations of ZnO", "what_changes": "the dislocation", "about": "These values are gathered from the members' own records, and the series may have further members that aren't given here. A pair of members is compared in the methods that have both. The methods disagree on it if two put it in opposite orders, each by more than any stated margin, and it's otherwise too close to tell if one is within that margin. Signs are counted likewise. A percentage is null where the mean size is within the margin. Agreement between methods doesn't show that they're right.", "quantities": [{"quantity": "the binding energy at the best place found, with the Fermi level at mid-gap unless a note says otherwise, in eV (positive for attraction)", "methods_and_checks": ["Plane-wave PAW DFT, on periodic arrays of dislocations 1 to 4 nm apart. r²SCAN relaxed the structures, and the other methods are single points. This kind of calculation missed its small check against measurements. In Si, r²SCAN binds neutral O 44% and neutral B 90% more strongly than measured, and neutral Au 53% more weakly, though measurements average over sites. A weaker check of sites, mostly against images of nitride alloys, passed with 9 of 10: in eight cases in GaN, AlN and diamond (four from one experiment) r²SCAN puts the solute on the observed side of the core, as its size alone would, and in GaN it picks the dislocation that gathers more Al, but not the one that gathers more Mg. Binding energies in other hosts, and the charge levels, are unchecked."], "members": [{"member": "perfect basal screw dislocation (shuffle set)", "note": "Its charge is +1 at the core and +1 in the perfect crystal.", "r²SCAN": 0.04, "HSE06": 0.05, "dielectric-dependent r²SCAN hybrid": 0.05}, {"member": "threading edge (a-type) dislocation (8 ring)", "note": "Its charge is +1 at the core and +1 in the perfect crystal.", "r²SCAN": 0.23, "HSE06": 0.26, "dielectric-dependent r²SCAN hybrid": 0.27}, {"member": "threading screw (c-type) dislocation", "note": "Its charge is +1 at the core and +1 in the perfect crystal.", "r²SCAN": 0.17, "HSE06": 0.23, "dielectric-dependent r²SCAN hybrid": 0.32}, {"member": "threading mixed (a+c) dislocation", "note": "Its charge is +1 at the core and +1 in the perfect crystal. Its record lists doubts."}]}]}